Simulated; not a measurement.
{"formula": "Ir6Sn5B2", "space_group": "P-62m", "property": "relaxed structure and formation energy", "method": {"name": "r²SCAN", "program": "our DFT code", "known_error": "On alloys and other crystals with few anions or none in our tests, it missed measured formation enthalpies by 0.05 eV per atom and volumes by 1.5% on average. Its competing phases and elements may have used one too. Put on one zero, their energies agreed within 0.13 meV per atom in nine of ten, but about one magnetic run in fifty ended in another state."}, "notes": ["A learned potential took the relaxation's first steps, and DFT finished it. No distortion of lower symmetry was looked for, except any that an order of spins or orbitals brings, so the crystal may be unstable against one.", "The values with spin–orbit coupling rest on a further run, with no atom moved. All the others leave it out. In our tests on six compounds, our DFT code and VASP differed by 0.01 eV per atom on average in the coupling's effect on the formation energy.", "The hull is built from a list of measured and predicted phases of these elements, in the same method. Most of those were relaxed by a learned potential and then loosely by DFT, which in a few left the potential's cell as it was.", "In our tests the cohesive energies of 22 transition metals missed by 0.4 eV per atom on average, and a compound carries its elements' errors in proportion.", "The states at the Fermi level are averaged over about 0.1 eV.", "A label such as Sn1 counts that element's sites, in the structure's order.", "Our list of phases has no other structure of this formula, so none was compared.", "r²SCAN puts grey tin, the reference for Sn, about 0.1 eV per atom too far below white tin, the metal (against the real difference in Mehl et al., arXiv:2010.07168). So a metal's formation energy can be about 0.1 eV too high for each Sn atom, as our fit to measured intermetallics also finds, with a wide scatter. That changes its energy above the hull only where elemental Sn is a competing phase."], "values": {"formation_energy_eV_per_atom": -0.303, "energy_above_hull_meV_per_atom": 0, "cohesive_energy_eV_per_atom": 5.8, "band_gap_eV": 0.0, "states_at_fermi_level_per_eV_per_atom": 0.19, "unenhanced_sommerfeld_coefficient_mJ_per_K2_per_mol_of_atoms": 0.45, "density_g_per_cm3": 13.69, "volume_Å3_per_atom": 16.5, "magnetic_order": "none", "formation_energy_with_spin_orbit_eV_per_atom": -0.276, "band_gap_with_spin_orbit_eV": 0.0, "states_at_fermi_level_with_spin_orbit_per_eV_per_atom": 0.2, "dimensions_of_bonding": 3, "is_polar": false, "nearest_neighbours_Å": {"Ir–B": 2.18, "Sn–B": 2.68, "Ir–Sn": 2.69}, "neighbours": {"Ir": "2 B at 2.18 and 2.21 Å (80° apart), 5 Sn (1 at 2.69, 2 at 2.75 and 2 at 2.87 Å) and 4 Ir (1 at 2.76, 1 at 2.85 and 2 at 2.92 Å)", "Sn1": "6 Ir at 2.87 Å and 6 Sn at 3.46 Å", "Sn2": "1 B at 2.68 Å, 6 Ir (2 at 2.69 and 4 at 2.75 Å) and 8 Sn (4 at 3.46 and 4 at 3.50 Å)", "B1": "6 Ir at 2.18 Å [BIr₆ trigonal prism]", "B2": "6 Ir at 2.21 Å and 3 Sn at 2.68 Å"}, "lowest_mixture_of_other_formulas": [{"formula": "Ir7Sn4B3", "space_group": "P6_3/m", "share_of_atoms": 0.718, "formation_energy_eV_per_atom": -0.304, "structure_is_from": "the Materials Project"}, {"formula": "IrSn2", "space_group": "Fm-3m", "share_of_atoms": 0.231, "formation_energy_eV_per_atom": -0.298, "structure_is_from": "the Materials Project"}, {"formula": "IrSn", "space_group": "P6_3/mmc", "share_of_atoms": 0.051, "formation_energy_eV_per_atom": -0.253, "structure_is_from": "the Materials Project"}], "energy_above_that_mixture_meV_per_atom": -3}, "measured": ["Measured at an unlisted temperature: a = 6.590 Å and c = 5.592 Å (Klünter and Jung, Zeitschrift für anorganische und allgemeine Chemie, 1996; COD 1510730). The relaxed volume is 2.0% larger. In the measured cell, the relaxed fractional coordinates put every atom within 0.01 Å of its measured place.", "Measured: volume 16.18 Å³/atom (diffraction)."], "structure": {"cell": {"a": 6.645, "c": 5.611}, "sites": [["Ir", "6i", 0.2536, 0, 0.2456], ["Sn", "2c", "1/3", "2/3", 0], ["Sn", "3g", 0.597, 0, 0.5], ["B", "1a", 0, 0, 0], ["B", "1b", 0, 0, 0.5]], "relaxed_in": "r²SCAN", "before_relaxation": {"source": "a measured one from the Crystallography Open Database", "space_group": "P-62m", "cell": {"a": 6.59, "c": 5.592}, "sites": [["Ir", "6i", 0.2551, 0, 0.2455], ["Sn", "2c", "1/3", "2/3", 0], ["Sn", "3g", 0.5968, 0, 0.5], ["B", "1a", 0, 0, 0], ["B", "1b", 0, 0, 0.5]]}}, "notes_on_the_results": {"notes": ["The formation energy is relative to fcc Ir, grey Sn and α-rhombohedral B.", "The relaxed crystal is itself among the listed phases, one from the Materials Project, and the Materials Project or the COD lists a sample in its space group.", "No lower state came from starting with parallel spins.", "Its electrons could fill whole bands, but these overlap the next by at least 0.81 eV."]}, "run_times": {"relaxation_and_ground_state": ["Our DFT code, r²SCAN single point, 5 runs (13 atoms): from 12 s (189 k-points, light settings) to 25 s (576 k-points) on 4 vCPUs (AMD EPYC), summing to 99 s.", "Our DFT code, r²SCAN relaxation (13 atoms, 252 k-points, 5 steps): 13 s on 16 vCPUs (AMD EPYC).", "Our DFT code, r²SCAN single point with band energies (13 atoms, 252 k-points, bands at 106 k-points): 17 s on 16 vCPUs (AMD EPYC).", "Our DFT code, r²SCAN single point with density of states (13 atoms, 5×5×5 k-mesh, 10×10×10 k-mesh for the density of states): 28 s on 4 vCPUs (AMD EPYC).", "Our DFT code, r²SCAN+SOC single point with density of states (13 atoms, 5×5×5 k-mesh, 10×10×10 k-mesh for the density of states): 36 s on 16 vCPUs (AMD EPYC).", "Together these used 26 vCPU-minutes."]}}